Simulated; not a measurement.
{"formula": "LiVN2", "space_group": "Pna2_1", "property": "band gap", "method": {"name": "HSE06, without phonons or spin–orbit coupling, but for the values that name the coupling", "program": "dft", "known_error": "In our tests on 150 semiconductors to which it gave 1 to 4 eV, HSE06 missed the measured gap by 0.3 eV on average, and was up to about 1 eV too narrow in ionic ones."}, "notes": ["HSE06's band edges were sought on its k-mesh, at points where the ground state's bands lie at or near their edges, and where its own levels pointed to a narrower gap. So a place that symmetry doesn't fix is usually taken from those bands, and is only rough.", "Coordinates of k are in the reciprocal axes of the conventional cell."], "values": {"band_gap_eV": 2.28, "gap_type": "indirect", "valence_top_at": "zone-boundary point k = (0, 0.5, 0.5)", "conduction_bottom_at": "near k = (0.4, 0, 0)", "least_direct_gap_eV": 2.69, "least_direct_gap_at": "near k = (0, 0.11, 0)", "band_gap_with_spin_orbit_eV": 2.28}, "structure": {"cell": {"a": 5.417, "b": 6.589, "c": 5.018}, "sites": [["Li", "4a", 0.0819, 0.123, 0], ["V", "4a", 0.0744, 0.6254, 0.0134], ["N", "4a", 0.0543, 0.5997, 0.3677], ["N", "4a", 0.1047, 0.154, 0.4246]], "relaxed_in": "r²SCAN", "starting_structure": "a calculated one from the Materials Project"}, "ground_state": {"method": "r²SCAN", "program": "dft", "energy_above_hull_meV_per_atom": 0, "band_gap_eV": 1.58, "magnetic_order": "none"}, "notes_on_the_results": {"notes": ["Spin–orbit coupling doesn't change the gap in r²SCAN on this structure, and so is taken not to change HSE06's."]}, "run_times": {"this_property": ["HSE06 single point with band energies (16 atoms, 54 k-points, bands at 11 k-points): 46 s on 16 vCPUs (Intel Xeon).", "r²SCAN+SOC single point with band energies (16 atoms, 54 k-points, with a search for the band edges over many further k-points): 24 s on 16 vCPUs (AMD EPYC).", "Together these used 19 vCPU-minutes.", "Of these, the runs added for a study of the band edges with spin–orbit coupling (methods run: r²SCAN+SOC) used 6.4 vCPU-minutes.", "A calculation may also rest on runs that weren't added for it."]}}